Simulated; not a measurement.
{"formula": "BaSi6ON8", "space_group": "Imm2", "property": "second-order optical susceptibility", "method": {"name": "r²SCAN perturbation theory to third order, for the electrons at low frequency with the ions held", "program": "The DFT code for the response for the crystal's structure, with our own scripts for the figures over directions", "known_error": "In our tests on 17 crystals with gaps over 1.5 eV in r²SCAN, a main entry was typically 15% from the one measured with infrared light and at worst 3 times it, in NaNO₂, and small entries were far rougher."}, "notes": ["The response has local fields but no excitons, and keeps r²SCAN's own gap, which is about 4.8 eV on its k-mesh, though a mesh can miss the band edges.", "d is half of χ⁽²⁾, in Voigt's notation with x, y and z along a, b and c. Symmetry, and Kleinman's at low frequency, gives the entries that aren't listed, and all change sign in the inverted crystal.", "A powder's d is Kurtz and Perry's root mean square over orientations, which ignores phase matching. The largest d is a size, without its sign.", "The remaining notes are on the crystal's structure and ground state.", "The gap in r²SCAN is typically 20 to 30% too narrow, by our tests."], "structure": {"cell": {"a": 8.12, "b": 9.717, "c": 4.841}, "sites": [["Ba", "2a", 0, 0, 0], ["Si", "4d", 0, 0.339, 0.4615], ["Si", "8e", 0.1959, 0.3406, 0.9653], ["O", "2b", 0, 0.5, 0.379], ["N", "4c", 0.2282, 0, 0.4356], ["N", "4d", 0, 0.3121, 0.8111], ["N", "8e", 0.1747, 0.2776, 0.3037]], "relaxed_in": "r²SCAN", "starting_structure": "a calculated one from the Materials Project"}, "values": {"powder_d_pm_per_V": 0.87, "largest_d_with_pump_and_harmonic_polarised_alike_pm_per_V": 1.54, "light_polarised_for_that_d": "along c", "d_pm_per_V": {"d33": 1.54, "d32": -1.05, "d31": -0.47}, "refractive_indices_for_light_polarised": {"along a": 1.99, "along b": 1.997, "along c": 2.005}, "miller_ratio_pm_per_V": 0.032}, "ground_state": {"method": "r²SCAN", "program": "dft", "energy_above_hull_meV_per_atom": 0, "magnetic_order": "none"}, "notes_on_the_results": {"notes": ["Miller's ratio is the powder's d over the cube of the mean linear susceptibility. The run bounds its own numerical error at 0.01 pm/V in an entry of d, which leaves out the errors of the cutoff and the PAW data.", "The structure was relaxed with older ones."]}, "run_times": {"this_property": ["r²SCAN DFPT Raman tensors and χ⁽²⁾ with their ground state (16 atoms, 24 k-points, further k-points of its own for the field's response): 45 s on 16 vCPUs (Intel Xeon)."]}}